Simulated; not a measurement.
{"formula": "SrFe2(PO4)2·2H2O", "space_group": "C2/m", "property": "magnetic ground state among collinear orders", "method": {"name": "r²SCAN+U (U = 2.5 eV on Fe)", "program": "dft", "known_error": "On oxides and halides with a U in our tests, it told rightly whether a magnet has a net moment or is an antiferromagnet in 158 of 184, missed measured ordered moments by 0.3 μB on average, and gave an order to 10 of 11 that really have none. Its competing phases and elements may have used any of our builds. Put on one zero, their energies agreed within 0.13 meV per atom in nine of ten, but about one magnetic run in fifty ended in another state."}, "notes": ["The moments are spins alone, and a site's is that within a sphere whose radius is about 0.4 of its atom's shortest bond.", "In our tests on oxides, the gap in r²SCAN with a U missed measured ones by 0.5 eV on average, and was about as often too wide as too narrow."], "caution": "Some of these results are doubtful; see the notes after them.", "structure": {"cell": {"a": 8.97, "b": 6.174, "c": 7.582, "beta": 115.25}, "sites": [["Sr", "2a", 0, 0, 0], ["Fe", "4f", 0.25, 0.25, 0.5], ["H", "4i", 0.0679, 0, 0.6377], ["H", "4i", 0.2469, 0, 0.7931], ["P", "4i", 0.4122, 0, 0.218], ["O", "4i", 0.1778, 0, 0.6444], ["O", "4i", 0.2915, 0, 1.0033], ["O", "4i", 0.3037, 0, 0.3336], ["O", "8j", 0.0222, 0.2944, 0.2677]], "relaxed_in": "r²SCAN+U (U = 2.5 eV on Fe)", "starting_structure": "a calculated one from the Open Quantum Materials Database"}, "values": {"magnetic_order": "antiferromagnetic", "kind_of_order_is_decided_in_this_method": true, "net_moment_μB_per_formula_unit": 0.0, "site_moments_μB": {"Fe": [3.47, -3.47]}, "list_of_orders": [{"order": "the ground state's order (spins opposed in all of the Fe–Fe pairs at 3.09 Å, none at 4.49 Å and all at 6.97 Å)", "energy_meV_per_magnetic_atom": -1.7}, {"order": "spins opposed in all of the Fe–Fe pairs at 3.09 Å, none at 4.49 Å and none at 6.97 Å", "energy_meV_per_magnetic_atom": -1.6}, {"order": "spins opposed in none of the Fe–Fe pairs at 3.09 Å, all at 4.49 Å and all at 6.97 Å", "energy_meV_per_magnetic_atom": -1.6}, {"order": "spins opposed in none of the Fe–Fe pairs at 3.09 Å, all at 4.49 Å and none at 6.97 Å", "energy_meV_per_magnetic_atom": -1.6}, {"order": "parallel spins", "energy_meV_per_magnetic_atom": 0}]}, "ground_state": {"method": "r²SCAN+U", "program": "dft", "energy_above_hull_meV_per_atom": 19}, "notes_on_the_results": {"notes": ["By their coarse meshes of k-points, the list's energies can be several meV off.", "Spins are opposed in all of the Fe–Fe pairs at 3.09 Å.", "This is the lowest state found from ten collinear starts. The list's distances and energies, per Fe, are from rougher runs with fewer k-points, on the structure relaxed from parallel spins. With the full k-points, and relaxed only where that promised a gain, this state lies 1.6 meV per Fe below parallel spins. Relaxing this order promised next to no gain, so its structure is the one to which the parallel start relaxed. The list leaves out further states, from −0.8 up.", "The electrons with a U may settle in several states, and this is the lowest that a search found in this cell."]}}